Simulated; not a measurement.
{"formula": "GaV3O9", "space_group": "C2/c", "property": "quasiparticle band gap", "method": {"name": "G₀W₀ from r²SCAN with the DFT code's correction for the incomplete basis, without phonons or spin–orbit coupling, but for the values that name the coupling", "program": "The DFT code, with the basis correction from", "known_error": "In our tests on 28 compounds of Ti, V or Cr, G₀W₀ from r²SCAN with the basis correction and the self-energy's diagonal alone missed 9 measured band gaps by 0.3 eV on average (by 6% in the median) and by 0.9 at worst, and was too wide in 7 and too narrow in 2. It lay from 0.27 eV below to 2.61 eV above the 19 measured optical gaps, which excitons can lower, and differed from them by 32% in the median. Spin–orbit coupling was included in 24 of those tests."}, "notes": ["For the gap with spin–orbit coupling, each band edge is moved as the coupling moves it in r²SCAN.", "Excitons absorb light below this gap: by some tens of meV in a covalent semiconductor, by up to several tenths of an eV in an oxide, and by 1 to 4 eV where molecular ions or separate groups, such as NO₂⁻ or VO₄³⁻, hold them.", "Coordinates of k are in the reciprocal axes of the conventional cell."], "caution": "Some of these results are doubtful; see the notes after them.", "structure": {"cell": {"a": 13.937, "b": 6.938, "c": 9.948, "beta": 125.86}, "sites": [["Ga", "4c", 0.25, 0.25, 0], ["V", "4e", 0, 0.4815, 0.25], ["V", "8f", 0.1228, 0.1033, 0.1814], ["O", "4a", 0, 0, 0], ["O", "8f", 0.0732, 0.3318, 0.1949], ["O", "8f", 0.1007, 0.3823, 0.9082], ["O", "8f", 0.1645, 0.0321, 0.8443], ["O", "8f", 0.2334, 0.1286, 0.1637]], "relaxed_in": "r²SCAN", "starting_structure": "a calculated one from the Alexandria database"}, "values": {"band_gap_eV": 4.32, "gap_type": "indirect, but nearly direct", "valence_top_at": "Γ", "conduction_bottom_at": "near k = (1, 0.19, 0)", "least_direct_gap_eV": 4.35, "least_direct_gap_at": "zone-boundary point k = (1, 0, 0)", "numerical_error_eV": 0.25, "quasiparticle_weight_at_valence_top": 0.72, "quasiparticle_weight_at_conduction_bottom": 0.73, "gap_between_the_same_states_in_r²SCAN_eV": 2.81, "gap_between_the_same_states_with_bare_exchange_eV": 14.7, "band_gap_with_spin_orbit_eV": 4.32, "least_direct_gap_with_spin_orbit_eV": 4.34}, "ground_state": {"method": "r²SCAN", "program": "dft", "energy_above_hull_meV_per_atom": 5, "band_gap_eV": 2.81, "magnetic_order": "none"}, "notes_on_the_results": {"notes": ["Other k-points, in another valley or along a flat band, lie so near an edge in energy that whether the gap is direct is too close to tell. Taken at face value, the valence band is 0.01 eV lower at the zone-boundary point k = (1, 0, 0) than at Γ.", "On 16 k-points, with the screening and the empty bands cut off at 100 eV, G₀W₀'s gap is an unconverged 4.62 eV between the final edge states. Extrapolating the mesh, from 8 and 16 points, changes that by −0.02 eV. The DFT code's own correction for the incomplete basis, taken from two further runs on that finer mesh, one without it and one with it and with the program's own choice of bands and screening cutoff, changes it by −0.28 eV. An edge lies between the mesh's points, where the correction is interpolated. The numerical error is about ±0.25 eV, mostly from the basis. The basis's share of that error isn't measured for this crystal, but is taken as 40% of the correction, and at least 0.25 eV.", "The compact d levels of V converge very slowly with the basis in GW, so where they form a band edge, the gap rests on the DFT code's correction for that basis, and may be off by a few tenths of an eV. Its accuracy isn't established for V, where the error may be larger.", "Spin–orbit coupling changes r²SCAN's gap by under 0.02 eV.", "As is usual, this G₀W₀ takes only the self-energy's diagonal, and linearises the quasiparticle equation. The weights Z are from the runs without the basis correction.", "The DFT code gives the quasiparticle levels and their correction for the basis, and our own scripts extrapolate them in k-points and interpolate them onto a denser mesh of k-points."]}, "run_times": {"this_property": ["G₀W₀@r²SCAN quasiparticle energies with their ground state, 2 runs (26 atoms, 991 bands, 100 eV screening cutoff): 48 s (16 k-points) and 65 s (2×2×2 k-mesh) on 16 vCPUs.", "r²SCAN single point with band energies, 2 runs (26 atoms, 30 k-points): 10 s (bands at 3 k-points) and 13 s (bands at 2 k-points) on 4 vCPUs (AMD EPYC).", "G₀W₀@r²SCAN quasiparticle energies without the basis correction, with their ground state (26 atoms, 16 k-points, 991 bands, 100 eV screening cutoff): 5.2 min on 4 vCPUs (Intel Xeon).", "G₀W₀@r²SCAN quasiparticle energies with the basis correction, with their ground state (26 atoms, 16 k-points, 656 bands, 101 eV screening cutoff): 5.3 min on 4 vCPUs (Intel Xeon).", "r²SCAN+SOC single point with band energies (26 atoms, 30 k-points, with a search for the band edges over many further k-points): 4 s on one H100 GPU.", "Together these used 74 vCPU-minutes and 4 s of an H100."]}}